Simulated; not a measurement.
{"series": "one dangling bond's passivants (at H125, a dangling bond on Si, backed by two Si and one Ge) in a stack of SiO₂ on strained Si₀.₇₅Ge₀.₂₅(110), by the passivant", "what_changes": "the passivant", "about": "These values are gathered from the members' own records, and the series may have further members that aren't given here. A pair of members is compared in the methods that have both. The methods disagree on it if two put it in opposite orders, each by more than any stated margin, and it's otherwise too close to tell if one is within that margin. Signs are counted likewise. A percentage is null where the mean size is within the margin. Agreement between methods doesn't show that they're right.", "quantities": [{"quantity": "the binding energy against the free atoms or radicals, in eV, with the Fermi level at mid-gap in Si₀.₇₅Ge₀.₂₅", "methods_and_checks": ["Plane-wave PAW DFT, with waves that fade out about a cutoff of 510 eV and end at 561, the one k-point (¼, ¼, ¼) and 0.01 eV of Gaussian smearing. The meta-GGA r²SCAN and the screened hybrid HSE06 each relaxed all the atoms, at a fixed lattice. The learned potential PET-MAD proposed the forms. Each defect is in its lowest held charge, and a group such as OH is whole unless a note says otherwise. A layer's band edges are calculated apart, in the same functional on a k-mesh, and lined up by the potential at its inner atoms. They are the bulk material's, and lack a thin layer's confinement, though a monolayer's are those of the lone sheet. A crystal's have r²SCAN's shift from spin–orbit coupling, which nothing else has, and a glass's lie in the tails of its bands. Against 10 measured activation energies of H₂'s reaction with dangling bonds and of the H's loss, with zero-point terms, HSE06 was 0.35 eV off on average (16% of their size). That missed our marks, but beat predicting no change between like cases. The others' mean misses were: HISS 0.36 eV (17%), r²SCAN 0.39 eV (18%). At the Si and Ge of a channel, its barriers counted from H₂ in the gas were on average 0.33 eV too low (21%), and its energies to free an H atom 0.48 eV too high (18%). Some of the measured barriers count from H₂ dissolved in the oxide, which could move that first error by 0.1 eV (6%) either way. Those are all in Si, SiGe, SiC or SiO₂, and no other material's, passivant's or step's energy was checked. r²SCAN's anharmonic X–H stretches were on average 2.6% from 12 measured ones, some of them on free surfaces. That failed our check, as it did no better between like cases than predicting no change. Against 10 measured levels of dangling bonds at Si and SiC under SiO₂, HSE06 was 0.58 eV off on average (28% of the gap). That failed our check, as it did no better between like cases than predicting no change. On Si its +1/0 levels were on average 0.31 eV too low (28%), and its 0/−1 levels 0.13 eV too high (12%). On SiC those of a C adatom over a second-layer C, which may not be the measured centre, were 2.01 eV too high (62%). Against 46 measured levels of main-group defects in bulk crystals, placed in the middle of such stacks' channels, HSE06 gave a value for 43, and was 0.13 eV off on average (7% of the gap). That missed our marks, but beat predicting no change between like cases. Against 24 measured levels of transition metals placed likewise, HSE06 was 0.18 eV off on average (13% of the gap). That passed our check. Against 9 measured levels in insulators, which are less surely assigned, HSE06 gave a value for 7, and was 0.54 eV off on average (8% of the insulator's calculated gap), mostly too low. That missed our marks, but beat predicting no change between like cases. Against 36 measured valence offsets at insulators, HSE06 was 0.73 eV off on average (36% of their size), mostly too low. That missed our marks, but beat predicting no change between like cases. HSE06's isotropic hyperfine couplings were a median of 22% from 9 measured ones. That missed our marks, but beat predicting no change between like cases."], "members": [{"member": "F", "note": "The stack was built round an H atom at this site, so a larger passivant may have less room than one that was there as the insulator grew.", "HSE06": 5.3, "HISS": 5.43, "r²SCAN": 5.5}, {"member": "H", "HSE06": 3.31, "HISS": 3.39, "r²SCAN": 3.34}], "agreement": {"margin": 0.05, "all methods": {"on_each_member's_sign": {"agree": 2, "disagree": 0}, "on_each_pair's_order": {"agree": 1, "disagree": 0}}, "HISS against HSE06": {"on_each_member's_sign": {"agree": 2, "disagree": 0}, "on_each_pair's_order": {"agree": 1, "disagree": 0}, "mean_difference": 0.105, "mean_absolute_difference_as_percent_of_the_mean_size": 2.4, "mean_absolute_difference_in_changes_between_members_as_percent_of_their_mean_size": 2.5}, "r²SCAN against HSE06": {"on_each_member's_sign": {"agree": 2, "disagree": 0}, "on_each_pair's_order": {"agree": 1, "disagree": 0}, "mean_difference": 0.115, "mean_absolute_difference_as_percent_of_the_mean_size": 2.7, "mean_absolute_difference_in_changes_between_members_as_percent_of_their_mean_size": 8.5}}}, {"quantity": "the energy that passivation takes up, in eV, with atoms exchanged with their elements and the Fermi level at mid-gap in Si₀.₇₅Ge₀.₂₅", "methods_and_checks": ["Plane-wave PAW DFT, with waves that fade out about a cutoff of 510 eV and end at 561, the one k-point (¼, ¼, ¼) and 0.01 eV of Gaussian smearing. The meta-GGA r²SCAN and the screened hybrid HSE06 each relaxed all the atoms, at a fixed lattice. The learned potential PET-MAD proposed the forms. Each defect is in its lowest held charge, and a group such as OH is whole unless a note says otherwise. A layer's band edges are calculated apart, in the same functional on a k-mesh, and lined up by the potential at its inner atoms. They are the bulk material's, and lack a thin layer's confinement, though a monolayer's are those of the lone sheet. A crystal's have r²SCAN's shift from spin–orbit coupling, which nothing else has, and a glass's lie in the tails of its bands. Against 10 measured activation energies of H₂'s reaction with dangling bonds and of the H's loss, with zero-point terms, HSE06 was 0.35 eV off on average (16% of their size). That missed our marks, but beat predicting no change between like cases. The others' mean misses were: HISS 0.36 eV (17%), r²SCAN 0.39 eV (18%). At the Si and Ge of a channel, its barriers counted from H₂ in the gas were on average 0.33 eV too low (21%), and its energies to free an H atom 0.48 eV too high (18%). Some of the measured barriers count from H₂ dissolved in the oxide, which could move that first error by 0.1 eV (6%) either way. Those are all in Si, SiGe, SiC or SiO₂, and no other material's, passivant's or step's energy was checked. r²SCAN's anharmonic X–H stretches were on average 2.6% from 12 measured ones, some of them on free surfaces. That failed our check, as it did no better between like cases than predicting no change. Against 10 measured levels of dangling bonds at Si and SiC under SiO₂, HSE06 was 0.58 eV off on average (28% of the gap). That failed our check, as it did no better between like cases than predicting no change. On Si its +1/0 levels were on average 0.31 eV too low (28%), and its 0/−1 levels 0.13 eV too high (12%). On SiC those of a C adatom over a second-layer C, which may not be the measured centre, were 2.01 eV too high (62%). Against 46 measured levels of main-group defects in bulk crystals, placed in the middle of such stacks' channels, HSE06 gave a value for 43, and was 0.13 eV off on average (7% of the gap). That missed our marks, but beat predicting no change between like cases. Against 24 measured levels of transition metals placed likewise, HSE06 was 0.18 eV off on average (13% of the gap). That passed our check. Against 9 measured levels in insulators, which are less surely assigned, HSE06 gave a value for 7, and was 0.54 eV off on average (8% of the insulator's calculated gap), mostly too low. That missed our marks, but beat predicting no change between like cases. Against 36 measured valence offsets at insulators, HSE06 was 0.73 eV off on average (36% of their size), mostly too low. That missed our marks, but beat predicting no change between like cases. HSE06's isotropic hyperfine couplings were a median of 22% from 9 measured ones. That missed our marks, but beat predicting no change between like cases."], "members": [{"member": "F", "note": "The stack was built round an H atom at this site, so a larger passivant may have less room than one that was there as the insulator grew.", "HSE06": -4.52, "HISS": -4.78, "r²SCAN": -4.65}, {"member": "H", "HSE06": -1.05, "HISS": -1.12, "r²SCAN": -1.0}, {"member": "N in place of the Si", "HSE06": -1.5, "HISS": -1.49, "r²SCAN": -1.54}], "agreement": {"margin": 0.05, "all methods": {"on_each_member's_sign": {"agree": 3, "disagree": 0}, "on_each_pair's_order": {"agree": 3, "disagree": 0}}, "HISS against HSE06": {"on_each_member's_sign": {"agree": 3, "disagree": 0}, "on_each_pair's_order": {"agree": 3, "disagree": 0}, "mean_difference": -0.107, "mean_absolute_difference_as_percent_of_the_mean_size": 4.8, "mean_absolute_difference_in_changes_between_members_as_percent_of_their_mean_size": 7.8}, "r²SCAN against HSE06": {"on_each_member's_sign": {"agree": 3, "disagree": 0}, "on_each_pair's_order": {"agree": 3, "disagree": 0}, "mean_difference": -0.04, "mean_absolute_difference_as_percent_of_the_mean_size": 3.1, "mean_absolute_difference_in_changes_between_members_as_percent_of_their_mean_size": 5.2}}}]}